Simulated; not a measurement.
{"formula": "Sc4Bi3Te", "space_group": "Cmmm", "property": "shifts of the vibrations at Γ with pressure", "method": {"name": "harmonic modes at Γ, from force constants by displacements in r²SCAN+rVV10, in cells with 2% less and more volume, with the shape and atoms relaxed", "program": "The DFT code, with our own scripts for the modes and their slopes", "known_error": "In our only test on a metal, Sb, the slope was nearly twice the measured one, while in 14 insulators without moments, half of 62 measured slopes, all under 10 cm⁻¹ per GPa, were met within 0.4."}, "notes": ["A Grüneisen parameter is −d ln ν/d ln V, and a slope is that times the frequency over the bulk modulus, both at zero pressure and 0 K.", "In our tests, two codes' Grüneisen parameters differed by up to 0.15 for lines above 170 cm⁻¹, and mostly by up to 0.4 for those from 90 to 150, and none under 90 was compared. For a line near 90 cm⁻¹ that pressure softens fast, they were −5.9 and −4.4.", "In our tests on 20 non-magnetic metals in r²SCAN, 1.5 times the k-points along each axis changed the highest line's Grüneisen parameter by 3% or less in 18, and by 10 and 14% in the other two.", "The k-points can move a metal's low modes far: in our tests a denser mesh raised one by half in one metal, and made a large imaginary one real in another.", "The vibrations are calculated without spin–orbit coupling, which can shift them with such heavy atoms."], "caution": "Some of these results are doubtful; see the notes after them.", "values": {"highest_mode_slope_cm-1_per_GPa": 4.7, "highest_mode_gruneisen_parameter": 1.37, "least_gruneisen_parameter_of_modes_from_50_cm-1": -0.5, "modes": [{"frequency_cm-1": 53, "symmetry": "B2u", "allowed_in": "infrared", "gruneisen_parameter": -0.5, "slope_cm-1_per_GPa": -0.4, "kinetic_energy_and_motion": "Bi 66%, Sc 25%"}, {"frequency_cm-1": 54, "symmetry": "B1u", "allowed_in": "infrared", "gruneisen_parameter": 0.4, "slope_cm-1_per_GPa": 0.3, "kinetic_energy_and_motion": "Bi 69%, Sc 19%"}, {"frequency_cm-1": 54, "symmetry": "B3u", "allowed_in": "infrared", "gruneisen_parameter": 0.4, "slope_cm-1_per_GPa": 0.3, "kinetic_energy_and_motion": "Bi 68%, Sc 19%"}, {"frequency_cm-1": 94, "symmetry": "Au", "allowed_in": "neither Raman nor infrared", "gruneisen_parameter": 1.6, "slope_cm-1_per_GPa": 2.2, "kinetic_energy_and_motion": "Bi 100%"}, {"frequency_cm-1": 96, "symmetry": "B3u", "allowed_in": "infrared", "gruneisen_parameter": 1.6, "slope_cm-1_per_GPa": 2.4, "kinetic_energy_and_motion": "Bi 90%"}, {"frequency_cm-1": 99, "symmetry": "B2u", "allowed_in": "infrared", "gruneisen_parameter": 1.6, "slope_cm-1_per_GPa": 2.4, "kinetic_energy_and_motion": "Bi 75%, Te 24%"}, {"frequency_cm-1": 103, "symmetry": "B1u", "allowed_in": "infrared", "gruneisen_parameter": 1.8, "slope_cm-1_per_GPa": 2.8, "kinetic_energy_and_motion": "Te 65%, Bi 35%"}, {"frequency_cm-1": 117, "symmetry": "B2u", "allowed_in": "infrared", "gruneisen_parameter": 1.4, "slope_cm-1_per_GPa": 2.5, "kinetic_energy_and_motion": "Bi 59%, Te 40%"}, {"frequency_cm-1": 120, "symmetry": "B3u", "allowed_in": "infrared", "gruneisen_parameter": 1.4, "slope_cm-1_per_GPa": 2.6, "kinetic_energy_and_motion": "Te 53%, Bi 47%"}, {"frequency_cm-1": 158, "symmetry": "Ag", "allowed_in": "Raman", "gruneisen_parameter": 2.2, "slope_cm-1_per_GPa": 5.2, "kinetic_energy_and_motion": "Sc 100%"}, {"frequency_cm-1": 158, "symmetry": "B2g", "allowed_in": "Raman", "gruneisen_parameter": 2.2, "slope_cm-1_per_GPa": 5.2, "kinetic_energy_and_motion": "Sc 100%"}, {"frequency_cm-1": 163, "symmetry": "B3g", "allowed_in": "Raman", "gruneisen_parameter": 2.3, "slope_cm-1_per_GPa": 5.5, "kinetic_energy_and_motion": "Sc 100%; stretches Sc–Bi"}, {"frequency_cm-1": 165, "symmetry": "B1g", "allowed_in": "Raman", "gruneisen_parameter": 2.3, "slope_cm-1_per_GPa": 5.6, "kinetic_energy_and_motion": "Sc 100%; stretches Sc–Bi"}, {"frequency_cm-1": 190, "symmetry": "B2u", "allowed_in": "infrared", "gruneisen_parameter": 2.5, "slope_cm-1_per_GPa": 7.1, "kinetic_energy_and_motion": "Sc 74%, Bi 17%; stretches Sc–Bi"}, {"frequency_cm-1": 196, "symmetry": "B1u", "allowed_in": "infrared", "gruneisen_parameter": 2.21, "slope_cm-1_per_GPa": 6.5, "kinetic_energy_and_motion": "Sc 80%; stretches Sc–Bi and Sc–Te"}, {"frequency_cm-1": 196, "symmetry": "B3u", "allowed_in": "infrared", "gruneisen_parameter": 2.21, "slope_cm-1_per_GPa": 6.5, "kinetic_energy_and_motion": "Sc 80%; stretches Sc–Bi and Sc–Te"}, {"frequency_cm-1": 201, "symmetry": "B2u", "allowed_in": "infrared", "gruneisen_parameter": 2.04, "slope_cm-1_per_GPa": 6.1, "kinetic_energy_and_motion": "Sc 81%, Bi 16%; stretches Sc–Bi"}, {"frequency_cm-1": 202, "symmetry": "B3u", "allowed_in": "infrared", "gruneisen_parameter": 1.95, "slope_cm-1_per_GPa": 5.9, "kinetic_energy_and_motion": "Sc 82%, Bi 16%; stretches Sc–Bi"}, {"frequency_cm-1": 202, "symmetry": "B1u", "allowed_in": "infrared", "gruneisen_parameter": 1.95, "slope_cm-1_per_GPa": 5.9, "kinetic_energy_and_motion": "Sc 82%, Bi 17%; stretches Sc–Bi"}, {"frequency_cm-1": 215, "symmetry": "Ag", "allowed_in": "Raman", "gruneisen_parameter": 1.38, "slope_cm-1_per_GPa": 4.5, "kinetic_energy_and_motion": "Sc 100%"}, {"frequency_cm-1": 227, "symmetry": "B1g", "allowed_in": "Raman", "gruneisen_parameter": 1.37, "slope_cm-1_per_GPa": 4.7, "kinetic_energy_and_motion": "Sc 100%; stretches Sc–Bi"}], "bulk_modulus_GPa": 67, "percent_change_of_axes_for_1_percent_of_volume": {"a": 0.33, "b": 0.34, "c": 0.33}}, "structure": {"cell": {"a": 8.417, "b": 11.905, "c": 4.209}, "sites": [["Sc", "4g", 0.2523, 0, 0], ["Sc", "4j", 0, 0.2509, 0.5], ["Bi", "2c", 0.5, 0, 0.5], ["Bi", "4e", 0.25, 0.25, 0], ["Te", "2d", 0, 0, 0.5]], "relaxed_in": "r²SCAN+rVV10", "starting_structure": "a calculated one from the Alexandria database"}, "ground_state": {"method": "r²SCAN+rVV10", "program": "dft", "energy_above_hull_meV_per_atom": 13, "magnetic_order": "none"}, "notes_on_the_results": {"notes": ["If it's really a metal, free electrons largely hide the infrared lines.", "A separate calculation of its harmonic spectrum, by frozen waves, found no imaginary mode at its own wavevectors."]}, "run_times": {"this_property": ["r²SCAN+rVV10 relaxation in a fixed cell, 6 runs (8 atoms, 432 k-points): from 10 s (1 step) to 20 s (2 steps) on 16 vCPUs (Intel Xeon), summing to 92 s.", "r²SCAN+rVV10 finite-difference Γ-point phonons with their ground state, 3 runs (8 atoms, 432 k-points): 4.7 to 7.6 min each on 16 vCPUs (Intel Xeon), summing to 19 min.", "Together these used 5.4 vCPU-hours."]}}